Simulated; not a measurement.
{"formula": "CoRe2O8", "space_group": "P-3m1", "property": "band gap and magnetic moments under pressure", "method": {"name": "r²SCAN+U+rVV10 (U = 2.3 eV on Co), from cells of slightly less and more volume with the shape and atoms relaxed, at 0 K", "program": "dft", "known_error": "In our tests of r²SCAN on nine mostly stiff crystals without moments, the gap's dE/d ln V was on average 1.0 eV from the measured one and its dE/dP 7 meV per GPa, though a soft crystal's error per GPa can be many times that, and those tests say nothing of a magnet's slopes."}, "notes": ["Its molecules, chains or layers are only weakly bound to one another, so the modulus, and any slope per GPa, is rough.", "The slopes leave out spin–orbit coupling, which can change them.", "The remaining notes are on the crystal's structure and ground state.", "In our tests on oxides, the gap in r²SCAN with a U missed measured ones by 0.5 eV on average, and was about as often too wide as too narrow.", "r²SCAN+U+rVV10 can choose the wrong magnetic order, or give one to a crystal that really has none."], "caution": "Some of these results are doubtful; see the notes after them.", "values": {"gap_slope_with_pressure_meV_per_GPa": -53.9, "gap_slope_with_log_volume_eV": 0.89, "least_direct_gap_slope_with_log_volume_eV": 0.57, "log_moment_slope_with_log_volume": -0.01, "hydrostatic_bulk_modulus_GPa": 16.5}, "structure": {"cell": {"a": 5.749, "c": 5.901}, "sites": [["Co", "1a", 0, 0, 0], ["Re", "2d", "1/3", "2/3", 0.291], ["O", "2d", "1/3", "2/3", 0.581], ["O", "6i", 0.1692, 0.8308, 0.195]], "relaxed_in": "r²SCAN+U+rVV10 (U = 2.3 eV on Co)", "starting_structure": "a calculated one from the Materials Project"}, "ground_state": {"method": "r²SCAN+U+rVV10", "program": "dft", "energy_above_hull_meV_per_atom": 0, "band_gap_eV": 3.0, "band_gap_with_spin_orbit_eV": 3.0, "magnetic_order": "ferromagnetic", "kind_of_order_is_decided_in_this_method": false}, "notes_on_the_results": {"notes": ["With 2% less and more volume (steps of 0.02 in ln V), and the shape and atoms relaxed, in the same magnetic order, the pressure changes by +0.32 and −0.34 GPa, which is a bulk modulus of 16.5 GPa. Each 1% of volume changes a by −0.05% and c by 1.09%.", "The r²SCAN+U+rVV10 gap changes by −17 meV when squeezed and by +19 meV when stretched, so dE/d ln V is 0.89 eV and dE/dP is −53.9 meV per GPa.", "The least direct gap changes by −10 meV when squeezed and by +12 meV when stretched, so its dE/d ln V is 0.57 eV and its dE/dP is −34.6 meV per GPa.", "The integral of the spin density's size, which is 0.28 μB per atom, changes by +0.01% when squeezed and by −0.02% when stretched, so d ln m/d ln V is −0.01. The net moment doesn't change.", "Its elastic constants didn't settle whether the structure is mechanically stable, and these results are for it with its symmetry kept.", "A slope of under 1 eV in the volume is within the method's error, so even its sign is unsure.", "The remaining notes are on the crystal's structure and ground state.", "The magnetic order is undecided, since the lowest states are too close to rank with confidence.", "The gap depends on the order: in r²SCAN+U+rVV10 and on the same k-points, another state, with opposed spins and no net moment, has a gap that is 0.07 eV wider."]}, "run_times": {"this_property": ["r²SCAN+U+rVV10 relaxation in a fixed cell, 7 runs (11 atoms, 336 k-points, spin-polarised): from 14 s (4 steps) to 23 s (5 steps) on 16 vCPUs (AMD EPYC), summing to 2.0 min.", "r²SCAN+U+rVV10 single point with band energies, 3 runs (11 atoms, 336 k-points, bands at 54 k-points, spin-polarised): 10 to 28 s each on 16 vCPUs (AMD EPYC), summing to 49 s.", "Together these used 46 vCPU-minutes."]}}